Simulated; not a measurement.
{"title": "HF turning OH into H₂O, with H₂O as the proton's relay, on hydroxylated monoclinic HfO₂(001), with 7.6 bridging OH per nm²", "sort": "an anion's removal by an acid", "process": "chemical etching, by neutral molecules or atoms in a vacuum, with no ions, light or solvent", "equation": "*Hf + *OH + HF(g) + H₂O(g) → *Hf–F + H₂O(g) + H₂O(g)", "notation": "A star marks an atom that is bound to the rest of the solid, a dot a dangling bond, and (g) one molecule or atom in the gas.", "surface": "hydroxylated monoclinic HfO₂(001), with 7.6 bridging OH per nm².", "molecules": ["HF, hydrogen fluoride", "H₂O, water"], "series": [{"series": "A molecule parts over two of the surface's atoms (the proton's relay: H₂O; the surface: hydroxylated monoclinic HfO₂(001), with 7.6 bridging OH per nm²; the atoms to which its halves are drawn: Hf and OH)", "what_changes": "the etchant", "here": "HF"}, {"series": "A molecule parts over two of the surface's atoms (the etchant: HF; the surface: hydroxylated monoclinic HfO₂(001), with 7.6 bridging OH per nm²; the atoms to which its halves are drawn: Hf and OH)", "what_changes": "the proton's relay", "here": "H₂O"}, {"series": "A molecule parts over two of the surface's atoms (the etchant: HF; the proton's relay: H₂O; the atoms to which its halves are drawn: a cation and OH)", "what_changes": "the surface and its site", "here": "hydroxylated monoclinic HfO₂(001), with 7.6 bridging OH per nm²; Hf and OH"}], "method": {"slab": "The slab was cut from the bulk crystal, with 4 trilayers, of which the lowest is held. Water was split on it, at places that were sought with the learned potential PET-MAD and ranked in r²SCAN+rVV10. Its back has the same ending, which is held too. For this record DFT relaxed all but the 36 held atoms of the slab's 120 (Hf₃₂H₁₆O₇₂), in a periodic cell of 10.18 by 10.37 Å at 90° (1.06 nm²) that is 27.5 Å high.", "dft": "Plane-wave PAW DFT, with a cutoff of 570 eV (around which the plane waves fade out), the Γ point alone, Gaussian smearing of 0.01 eV and a dipole correction. Each gas is one molecule in a box, at the same cutoff. Structures were converged on r²SCAN+rVV10's own forces, to 0.03 eV/Å unless a doubt says otherwise, by our optimiser, in which a learned potential only chooses the next point. Each energy is then a single point with a search for lower electronic states, magnetic ones included. The values in HSE06-D3(BJ), rev-vdW-DF2, RPBE and ωB97M-V are such single points on r²SCAN+rVV10's structures, and not those methods' own minima or saddles. RPBE has no dispersion term, so can put a state that dispersion binds, as it does a large adsorbed molecule, far too high.", "search": "Paths were searched with the potential PET-MAD (PET-MAD-S 1.6, learned from r²SCAN without spin), with D3(BJ) added. From 7 choices of reacting atoms it relaxed 171 poses with the bonds half made, tried to climb from 22 of them to saddles, and drove the bonds from 16 other starts, and found 19 paths, repeats included. The choices were of these sorts: over two bonded atoms; over two atoms that aren't bonded. 7 of the lowest paths were then tried in DFT. The record gives one that runs downhill from the gas if there is one, and otherwise the lowest, preferring those without side reactions. Each saddle has a negative curvature in DFT, and was followed down on both sides. A lower path, or another reaction altogether, may exist. Any barrier between the gas and the path's start wasn't searched for in DFT. Beside those counts, a second search from 33 new starts, with another learned potential, offered DFT two further paths. The path that is given came from it. The lowest product was also sought by a second search, from new starts.", "zero_point_terms": "They are harmonic, from the vibrations of 15 atoms at and around the reacting bonds, with all the others held.", "warnings": "The optimiser's points go through the program's interface for dynamics, which can warn of a trajectory's energy whenever the search jumps to an unrelated structure. A real change of electronic state at a given structure shows against its single point, and is then listed as a doubt."}, "known_errors": ["This sort of step hasn't been checked against measurements. Where 17 saddles from the same search were set against experiments, mostly for small molecules on silicon and metals, r²SCAN+rVV10's energy from the gas was off by 0.38 eV on average (70% of their mean size), and too low in 16.", "In a random 44 steps with a whole barrier, a harder search from another seed moved that by a mean 0.04 eV (3%), and lowered no highest saddle by over 0.05 eV, but in two it found only a barrier 0.3 or 0.5 eV (5 or 48%) higher. Of eight with a partial or stray path, it lowered one by 1.05 eV (75% of those barriers' mean). Of 11 with no barrier, it gave a saddle in one. ", "Energies are electronic ones, extrapolated to no smearing, with no zero-point, thermal or entropy terms and no spin–orbit coupling. They hold for this slab and coverage, and the slab's size wasn't varied for this case."], "doubts": ["Some of these results are doubtful; see the notes after them."], "reacting_bonds": {"mechanism_searched": "The molecule's F goes to Hf. Its H goes to OH, which leaves as H₂O. The proton goes by way of H₂O, which takes it and gives up one of its own.", "site_and_mechanism": "over two bonded atoms", "bonds_to_form": ["Hf97–F121", "O123–H122", "O113–H124"], "bonds_to_break": ["F121–H122", "O123–H124"], "bonds_free_to_break_or_stay": ["O113–Hf93", "O113–Hf97"]}, "outcome": "One saddle was found on the path. The step's largest rise is from the path's end to the products apart.", "values": [{"quantity": "barrier", "definition": "The energy of the saddle less that of the adsorbed complex. The path itself starts 0.15 eV above the latter, and no barrier between those two was calculated.", "eV": {"r²SCAN+rVV10": 0.15, "HSE06-D3(BJ)": 0.15, "rev-vdW-DF2": 0.1, "RPBE": -0.06, "ωB97M-V": 0.16}, "agreement": "The slab's 4 methods with dispersion span 0.06 eV, or 40% of r²SCAN+rVV10's value. RPBE, without dispersion, has the opposite sign to r²SCAN+rVV10.", "zero_point_term_to_add_eV": {"r²SCAN+rVV10": -0.03}}, {"quantity": "saddle's energy from the gas", "definition": "The energy of the saddle less that of the reactants apart. It's negative where the saddle lies below the gas's level.", "eV": {"r²SCAN+rVV10": -1.58, "HSE06-D3(BJ)": -1.33, "rev-vdW-DF2": -1.37, "RPBE": -0.58, "ωB97M-V": -1.33}, "agreement": "The slab's 4 methods with dispersion agree on the sign, and span 0.25 eV, or 16% of r²SCAN+rVV10's value. RPBE, without dispersion, has the same sign as r²SCAN+rVV10.", "zero_point_term_to_add_eV": {"r²SCAN+rVV10": 0.14}}, {"quantity": "reverse barrier", "definition": "The energy of the saddle less that of the path's end.", "eV": {"r²SCAN+rVV10": 0.2, "HSE06-D3(BJ)": 0.25, "rev-vdW-DF2": 0.2, "RPBE": 0.31, "ωB97M-V": 0.29}, "agreement": "The slab's 4 methods with dispersion span 0.09 eV, or 45% of r²SCAN+rVV10's value.", "zero_point_term_to_add_eV": {"r²SCAN+rVV10": -0.08}}, {"quantity": "largest rise", "definition": "Each method's own largest rise from one state to a later one, between the reactants and the products, among the states that it calculated. In r²SCAN+rVV10 it's from the path's end to the products apart. In r²SCAN+rVV10 its surface after the step lies 0.66 eV above the lowest product found, so a better way to the gas may need up to that much less.", "eV": {"r²SCAN+rVV10": 1.98, "HSE06-D3(BJ)": 1.76, "rev-vdW-DF2": 1.67, "RPBE": 0.61, "ωB97M-V": 1.89}, "agreement": "The slab's 4 methods with dispersion span 0.31 eV, or 16% of r²SCAN+rVV10's value.", "zero_point_term_to_add_eV": {"r²SCAN+rVV10": -0.22}}, {"quantity": "adsorption energy", "definition": "The energy of the adsorbed complex less that of the reactants apart. It's negative where the gas binds, before it reacts. Only places near the reacting sites were searched.", "eV": {"HSE06-D3(BJ)": -1.48, "rev-vdW-DF2": -1.47, "RPBE": -0.52, "ωB97M-V": -1.49}, "zero_point_term_to_add_eV": {"r²SCAN+rVV10": 0.17}}, {"quantity": "reaction energy", "definition": "The energy of the products apart less that of the reactants apart. It's negative where the step releases energy. The surface after was relaxed from this path's end, and may not be in its lowest form.", "eV": {"r²SCAN+rVV10": 0.2, "HSE06-D3(BJ)": 0.19, "rev-vdW-DF2": 0.1, "RPBE": -0.28, "ωB97M-V": 0.26}, "agreement": "The slab's 4 methods with dispersion agree on the sign, and span 0.16 eV, or 80% of r²SCAN+rVV10's value. RPBE, without dispersion, has the opposite sign to r²SCAN+rVV10.", "zero_point_term_to_add_eV": {"r²SCAN+rVV10": 0.0}}, {"quantity": "reaction energy to the lowest product found", "definition": "The same equation's energy, to the lowest product of a separate search over sites and conformers, which a learned potential proposed and DFT relaxed. No path to that product was calculated. This case's series take this value. Its route or site: over two atoms that aren't bonded. In it Hf93 is bonded to O105, O90, F121, O113, O85, O78 and O82; Hf97 is bonded to O108, O91, O85, F121, O102 and O84; Hf98 is bonded to O107, O92, O86, O114, O113 and O83; F121 is bonded to Hf97 and Hf93. The lowest product also has Hf98–O113 formed, and Hf97–O113 parted, which its energy includes.", "eV": {"r²SCAN+rVV10": -0.47, "HSE06-D3(BJ)": -0.4, "rev-vdW-DF2": -0.44, "RPBE": -0.57, "ωB97M-V": -0.44}, "agreement": "The slab's 4 methods with dispersion agree on the sign, and span 0.07 eV, or 15% of r²SCAN+rVV10's value. RPBE, without dispersion, has the same sign as r²SCAN+rVV10."}, {"quantity": "reaction energy before anything leaves", "definition": "The energy of the path's end less that of the reactants apart.", "eV": {"r²SCAN+rVV10": -1.78, "HSE06-D3(BJ)": -1.58, "rev-vdW-DF2": -1.56, "RPBE": -0.89, "ωB97M-V": -1.62}, "agreement": "The slab's 4 methods with dispersion agree on the sign, and span 0.22 eV, or 12% of r²SCAN+rVV10's value. RPBE, without dispersion, has the same sign as r²SCAN+rVV10.", "zero_point_term_to_add_eV": {"r²SCAN+rVV10": 0.22}}, {"quantity": "desorption energy of what leaves", "definition": "The energy of the products apart less that of the path's end. It includes the surface's relaxation afterwards, and no barrier to it was searched for. In r²SCAN+rVV10 its surface after the step lies 0.66 eV above the lowest product found, so a better way to the gas may need up to that much less.", "eV": {"r²SCAN+rVV10": 1.98, "HSE06-D3(BJ)": 1.76, "rev-vdW-DF2": 1.67, "RPBE": 0.61, "ωB97M-V": 1.89}, "agreement": "The slab's 4 methods with dispersion agree on the sign, and span 0.31 eV, or 16% of r²SCAN+rVV10's value. RPBE, without dispersion, has the same sign as r²SCAN+rVV10.", "zero_point_term_to_add_eV": {"r²SCAN+rVV10": -0.22}}], "rate_constants": {"about": "log₁₀ of rates in s⁻¹ over one saddle at one site, by harmonic transition-state theory. Each takes its method's energies, and r²SCAN+rVV10's quantum vibrations of the atoms that the zero-point terms cover, with those under 50 cm⁻¹ raised to that. The spread is that of the methods with dispersion. It isn't the whole error, since tunnelling, other paths, anharmonic motion and the other atoms' entropy are left out. None is given where a barrier is too low for the theory, or from a molecule that the method binds by under 3kT. They haven't been checked against measurements, and aren't rates of growth or etching.", "tables": [{"of": "From the adsorbed complex over the saddle. The molecule can desorb instead, so this doesn't rank gases by how readily they react. The products lie above this saddle, so the whole step can be far slower.", "rates": [{"celsius": 25, "log10_per_second": {"r²SCAN+rVV10": 10.8, "HSE06-D3(BJ)": 11.0, "rev-vdW-DF2": 11.7, "RPBE": null, "ωB97M-V": 10.7}, "spread_in_decades": 1.0}, {"celsius": 250, "log10_per_second": {"r²SCAN+rVV10": 11.9, "HSE06-D3(BJ)": 11.9, "rev-vdW-DF2": null, "RPBE": null, "ωB97M-V": 11.8}}, {"celsius": 600, "log10_per_second": {"r²SCAN+rVV10": null, "HSE06-D3(BJ)": null, "rev-vdW-DF2": null, "RPBE": null, "ωB97M-V": 12.3}}]}, {"of": "Backwards from the path's end over the saddle. The molecule can desorb instead, so this doesn't rank gases by how readily they react.", "rates": [{"celsius": 25, "log10_per_second": {"r²SCAN+rVV10": 10.1, "HSE06-D3(BJ)": 9.4, "rev-vdW-DF2": 10.2, "RPBE": 8.4, "ωB97M-V": 8.6}, "spread_in_decades": 1.6}, {"celsius": 250, "log10_per_second": {"r²SCAN+rVV10": 10.9, "HSE06-D3(BJ)": 10.5, "rev-vdW-DF2": 11.0, "RPBE": 9.9, "ωB97M-V": 10.0}, "spread_in_decades": 1.0}, {"celsius": 600, "log10_per_second": {"r²SCAN+rVV10": 11.3, "HSE06-D3(BJ)": 11.0, "rev-vdW-DF2": 11.3, "RPBE": 10.7, "ωB97M-V": 10.8}, "spread_in_decades": 0.5}]}]}, "notes": ["In the potential, 5 of the 19 paths that were found reached the product with no saddle."], "states": {"about": "All of these are r²SCAN+rVV10's, unless a key names another method. An atom's number is its place in the cell, and a bonded neighbour is any atom within about 1.3 times the sum of the covalent radii, which at a saddle can be a mere contact. Energies count from the surface before the step, with any arriving gas far away. An imaginary wavenumber is from DFT's curvature along a direction that the optimiser's model gave, so its size is a lower limit. Stiff vibrations are the harmonic ones above 1300 cm⁻¹, of the atoms around the reacting bonds alone. A slab's gap and edges are those of the whole thin slab at its k-points, surface states and underside included, so they aren't the material's own. Where a molecule has no bound empty level, its LUMO is a state of its box. The dipole is the whole cell's, and is positive where its positive end is on top.", "in_order": [{"state": "the surface before the step", "is": "a minimum", "lengths_Å": {"O113–Hf93": 2.2, "O113–Hf97": 2.13}, "stiff_vibrations_per_cm": [3487, 3848], "bonded_neighbours_Å": {"Hf93": "O105 2.01, O90 2.05, O103 2.18, O113 2.20, O85 2.20, O78 2.21, O82 2.27", "Hf97": "O108 1.96, O91 2.05, O85 2.07, O113 2.13, O102 2.15, O84 2.20", "O113": "H118 0.96, Hf97 2.13, Hf93 2.20"}, "bader_charges_e": {"Hf93": 2.72, "Hf97": 2.69, "O113": -1.29}, "gap_eV": {"r²SCAN+rVV10": 4.83, "HSE06-D3(BJ)": 5.98}, "band_edges_from_the_vacuum_eV": {"r²SCAN+rVV10": {"highest_filled": -7.09, "lowest_empty": -2.26}, "HSE06-D3(BJ)": {"highest_filled": -7.83, "lowest_empty": -1.85}}, "dipole_e_Å": -0.01}, {"state": "the first arriving gas", "is": "a molecule of HF", "lengths_Å": {"F121–H122": 0.92}, "stiff_vibrations_per_cm": [4095], "bonded_neighbours_Å": {"F121": "H122 0.92", "H122": "F121 0.92"}, "bader_charges_e": {"F121": -0.72, "H122": 0.72}, "homo_lumo_gap_eV": {"r²SCAN+rVV10": 9.73, "HSE06-D3(BJ)": 10.74}}, {"state": "the second arriving gas", "is": "a molecule of H₂O", "lengths_Å": {"O123–H124": 0.96}, "stiff_vibrations_per_cm": [1643, 3811, 3912], "bonded_neighbours_Å": {"O123": "H124 0.96, H125 0.96", "H124": "O123 0.96"}, "bader_charges_e": {"O123": -1.14, "H124": 0.57}, "homo_lumo_gap_eV": {"r²SCAN+rVV10": 7.22, "HSE06-D3(BJ)": 7.97}}, {"state": "the adsorbed complex", "is": "a minimum off the path, the lowest that was found with the gas whole, which may lie at another site", "lengths_Å": {"O123–H122": 1.19, "F121–H122": 1.15, "O123–H124": 0.97, "F121–Hf99": 2.16, "H125–O103": 1.6}, "stiff_vibrations_per_cm": [1304, 1329, 1551, 1676, 2845, 3342, 3691, 3807], "bonded_neighbours_Å": {"Hf99": "O106 1.99, O90 2.08, O88 2.14, O115 2.14, O101 2.19, O81 2.28, F121 2.16", "O103": "H110 1.00, Hf98 2.18, Hf93 2.28", "F121": "H122 1.15, Hf99 2.16", "H122": "F121 1.15, O123 1.19", "O123": "H124 0.97, H125 1.02, H122 1.19", "H124": "O123 0.97", "H125": "O123 1.02"}, "bader_charges_e": {"Hf99": 2.75, "O103": -1.34, "F121": -0.77, "H122": 0.7, "O123": -1.22, "H124": 0.63, "H125": 0.65, "sum over the atoms from the gas": -0.01}, "gap_eV": {"r²SCAN+rVV10": 4.73, "HSE06-D3(BJ)": 5.89}, "dipole_e_Å": 0.12, "other_bonds_since_the_reactants": "Hf99–F121 formed"}, {"state": "the path's start", "is": "a minimum", "energy_eV": -1.58, "lengths_Å": {"Hf97–F121": 2.28, "O123–H122": 1.28, "O113–H124": 1.59, "F121–H122": 1.09, "O123–H124": 1.02, "O113–Hf93": 2.28, "O113–Hf97": 2.22}}, {"state": "the saddle", "is": "a saddle", "energy_eV": -1.58, "lengths_Å": {"Hf97–F121": 2.21, "O123–H122": 1.17, "O113–H124": 1.46, "F121–H122": 1.19, "O123–H124": 1.06, "O113–Hf93": 2.29, "O113–Hf97": 2.25}, "angles_deg": {"H122–F121–Hf97": 106, "O113–Hf97–F121": 81, "F121–H122–O123": 166, "H124–O123–H122": 94, "O123–H124–O113": 159, "Hf93–O113–H124": 139, "Hf97–O113–H124": 102}, "imaginary_wavenumber_per_cm": 148, "stiff_vibrations_per_cm": [1382, 1650, 1718, 2340, 3641, 3749, 3819], "bonded_neighbours_Å": {"Hf93": "O105 2.03, O90 2.03, O103 2.16, O85 2.18, O78 2.20, O82 2.28, O113 2.29", "Hf97": "O108 1.99, O91 2.03, O85 2.11, O102 2.18, O84 2.24, O113 2.25, F121 2.21", "O113": "H118 0.97, Hf97 2.25, Hf93 2.29", "F121": "H122 1.19, Hf97 2.21", "H122": "O123 1.17, F121 1.19", "O123": "H125 0.96, H124 1.06, H122 1.17", "H124": "O123 1.06"}, "bader_charges_e": {"Hf93": 2.73, "Hf97": 2.72, "O113": -1.28, "F121": -0.78, "H122": 0.69, "O123": -1.19, "H124": 0.66}, "gap_eV": {"r²SCAN+rVV10": 4.81, "HSE06-D3(BJ)": 5.96}, "dipole_e_Å": 0.4}, {"state": "the path's end", "is": "a minimum", "energy_eV": -1.78, "lengths_Å": {"Hf97–F121": 2.04, "O123–H122": 0.99, "O113–H124": 1.02, "F121–H122": 1.69, "O123–H124": 1.56, "O113–Hf93": 2.44, "O113–Hf97": 2.35}, "stiff_vibrations_per_cm": [1641, 1674, 2727, 3390, 3600, 3671, 3847], "bonded_neighbours_Å": {"Hf93": "O90 2.01, O105 2.04, O103 2.15, O85 2.15, O78 2.17, O82 2.27, O113 2.44", "Hf97": "O108 2.00, O91 2.01, O85 2.15, O102 2.17, O84 2.30, O113 2.35, F121 2.04", "O113": "H118 0.97, H124 1.02, Hf97 2.35, Hf93 2.44", "F121": "Hf97 2.04", "H122": "O123 0.99", "O123": "H125 0.96, H122 0.99", "H124": "O113 1.02"}, "bader_charges_e": {"Hf93": 2.72, "Hf97": 2.73, "O113": -1.29, "F121": -0.78, "H122": 0.65, "O123": -1.19, "H124": 0.66}, "gap_eV": {"r²SCAN+rVV10": 4.75, "HSE06-D3(BJ)": 5.91}, "dipole_e_Å": 0.27}, {"state": "the surface after the step", "is": "a minimum", "lengths_Å": {"Hf97–F121": 1.96}, "stiff_vibrations_per_cm": [3688], "bonded_neighbours_Å": {"Hf93": "O105 1.98, O90 2.00, O85 2.12, O103 2.13, O78 2.16, O82 2.22", "Hf97": "F121 1.96, O91 1.97, O108 1.99, O85 2.16, O102 2.16, O84 2.35", "F121": "Hf97 1.96"}, "bader_charges_e": {"Hf93": 2.7, "Hf97": 2.7, "F121": -0.75}, "gap_eV": {"r²SCAN+rVV10": 4.7, "HSE06-D3(BJ)": 5.87}, "band_edges_from_the_vacuum_eV": {"r²SCAN+rVV10": {"highest_filled": -7.27, "lowest_empty": -2.57}, "HSE06-D3(BJ)": {"highest_filled": -8.05, "lowest_empty": -2.18}}, "dipole_e_Å": -0.19}, {"state": "the first leaving gas", "is": "a molecule of H₂O", "lengths_Å": {"O113–H124": 0.96}, "stiff_vibrations_per_cm": [1642, 3812, 3913], "bonded_neighbours_Å": {"O113": "H124 0.96, H118 0.96", "H124": "O113 0.96"}, "bader_charges_e": {"O113": -1.14, "H124": 0.57}, "homo_lumo_gap_eV": {"r²SCAN+rVV10": 7.22, "HSE06-D3(BJ)": 7.97}}, {"state": "the second leaving gas", "is": "a molecule of H₂O", "lengths_Å": {"O123–H122": 0.96}, "stiff_vibrations_per_cm": [1642, 3811, 3912], "bonded_neighbours_Å": {"H122": "O123 0.96", "O123": "H125 0.96, H122 0.96"}, "bader_charges_e": {"H122": 0.57, "O123": -1.14}, "homo_lumo_gap_eV": {"r²SCAN+rVV10": 7.22, "HSE06-D3(BJ)": 7.97}}]}, "structures": {"about": "Positions in Å of the reacting groups and the atoms that hold them, with the vacuum along +z. The minima and saddles are r²SCAN+rVV10's. The slab is periodic in its plane, so two bonded atoms may be printed a cell apart.", "the path's start": "O78 5.97 8.68 13.63; O82 7.79 6.47 14.18; O84 7.82 11.66 14.18; O85 8.28 9.14 14.53; O90 5.01 6.94 15.28; O91 10.09 12.14 15.25; Hf93 6.76 7.95 15.55; Hf97 8.86 10.65 15.87; O102 10.65 9.49 16.29; O103 5.56 9.59 16.32; O105 7.52 6.49 16.73; O108 7.29 11.57 16.66; O113 8.00 9.03 17.13; H118 8.63 8.32 17.32; F121 9.61 11.38 17.89; H122 8.90 11.01 18.63; O123 8.00 10.39 19.29; H124 7.78 9.75 18.53; H125 8.39 9.87 20.00", "the saddle": "O78 5.98 8.68 13.63; O82 7.79 6.47 14.18; O84 7.82 11.66 14.18; O85 8.28 9.14 14.54; O90 5.01 6.94 15.27; O91 10.09 12.14 15.24; Hf93 6.75 7.95 15.55; Hf97 8.87 10.66 15.89; O102 10.65 9.48 16.29; O103 5.56 9.58 16.32; O105 7.53 6.49 16.73; O108 7.27 11.56 16.66; O113 8.00 9.02 17.16; H118 8.61 8.30 17.33; F121 9.59 11.35 17.86; H122 8.81 10.95 18.66; O123 7.99 10.36 19.23; H124 7.82 9.68 18.44; H125 8.39 9.87 19.95", "the path's end": "O78 5.98 8.67 13.61; O82 7.78 6.46 14.19; O84 7.83 11.67 14.18; O85 8.27 9.13 14.62; O90 5.02 6.92 15.25; O91 10.11 12.14 15.21; Hf93 6.72 7.95 15.53; Hf97 8.93 10.70 15.95; O102 10.65 9.43 16.31; O103 5.57 9.58 16.31; O105 7.60 6.57 16.75; O108 7.25 11.54 16.65; O113 7.99 9.02 17.31; H118 8.42 8.17 17.51; F121 9.59 11.33 17.77; H122 8.42 11.00 18.95; O123 7.74 10.45 19.40; H124 7.74 9.47 18.19; H125 8.16 10.12 20.20"}, "notes_on_the_results": {"doubts": ["Another proposed path, which might be lower, came to nothing in DFT. It reacted in another way first.", "In the adsorbed complex, from which the barrier counts, the gas is bonded to Hf99 and not to the reacting site."]}, "run_times": ["search for the step's paths with the learned potential PET-MAD and D3(BJ) (125 atoms): 2,786 s on 16 vCPUs (Intel Xeon).", "starts for a second search with the learned potential PET-MAD and D3(BJ) (125 atoms): 493 s on 8 vCPUs (AMD EPYC).", "searches for saddles and their ends with a learned potential, and not DFT (125 atoms): 69 s on one shared H100.", "single points on a second search's paths with the learned potential PET-MAD and D3(BJ) (125 atoms): 258 s on 4 vCPUs (AMD EPYC).", "r²SCAN+rVV10 relaxation, with the learned potential PET-MAD choosing the steps, 13 runs (119 to 125 atoms): 47 to 182 s each on 16 vCPUs (AMD EPYC, Intel Xeon, Intel Xeon 6975P-C).", "r²SCAN+rVV10 single point, with a search for lower electronic states, 16 runs (119 to 125 atoms): 89 to 192 s each on 16 vCPUs (AMD EPYC, Intel Xeon, Intel Xeon 6975P-C).", "r²SCAN+rVV10 relaxation of a molecule in the DFT code, with the learned potential PET-MAD choosing the steps, 4 runs (2 to 3 atoms): 11 to 14 s each on 8 vCPUs (AMD EPYC).", "r²SCAN+rVV10 single point of a molecule in the DFT code, with a search for lower electronic states, 4 runs (2 to 3 atoms): 12 to 17 s each on 8 vCPUs (AMD EPYC).", "r²SCAN+rVV10 search for saddles and their ends in the DFT code, with the learned potential PET-MAD choosing the steps (125 atoms): 2,179 s on 16 vCPUs (AMD EPYC).", "search for the lowest product with the learned potential PET-MAD and D3(BJ), 2 runs (122 to 125 atoms): 405 to 420 s each on 16 vCPUs (AMD EPYC).", "first guesses at the step's saddles with the learned potential PET-MAD and D3(BJ) (122 atoms): 332 s on 16 vCPUs (AMD EPYC).", "relaxations with a learned potential, and not DFT (119 atoms): 19 s on one shared H100.", "checks of the proposed structures with the learned potential PET-MAD and D3(BJ) (122 atoms): 32 s on 8 vCPUs (Intel Xeon).", "relaxations with the learned potential PET-MAD and D3(BJ) (119 atoms): 48 s on 8 vCPUs (AMD EPYC).", "rev-vdW-DF2 single point, with a search for lower electronic states, 2 runs (119 to 120 atoms): 47 to 76 s each on 16 vCPUs (AMD EPYC, Intel Xeon).", "RPBE single point, with a search for lower electronic states, 2 runs (119 to 120 atoms): 56 to 129 s each on 16 vCPUs (AMD EPYC, Intel Xeon).", "HSE06-D3(BJ) single point, with a search for lower electronic states, 2 runs (119 to 120 atoms): 19 to 24 s each on one H200.", "ωB97M-V single point, with a search for lower electronic states, 2 runs (119 to 120 atoms): 41 to 42 s each on one H200.", "rev-vdW-DF2 single point of a molecule in the DFT code, with a search for lower electronic states, 4 runs (2 to 3 atoms): 9 to 13 s each on 8 vCPUs (AMD EPYC).", "RPBE single point of a molecule in the DFT code, with a search for lower electronic states, 4 runs (2 to 3 atoms): 6 to 7 s each on 8 vCPUs (AMD EPYC).", "HSE06-D3(BJ) single point of a molecule in the DFT code, with a search for lower electronic states, 4 runs (2 to 3 atoms): 11 to 12 s each on 8 vCPUs (AMD EPYC).", "ωB97M-V single point of a molecule in the DFT code, with a search for lower electronic states, 4 runs (2 to 3 atoms): 30 to 35 s each on 8 vCPUs (AMD EPYC).", "rev-vdW-DF2 single points on 4 structures in the DFT code, with a search for lower electronic states (125 atoms): 252 s on 16 vCPUs (AMD EPYC).", "RPBE single points on 4 structures in the DFT code, with a search for lower electronic states (125 atoms): 231 s on 16 vCPUs (AMD EPYC).", "HSE06-D3(BJ) single points on 4 structures in the DFT code, with a search for lower electronic states (125 atoms): 90 s on one H200.", "ωB97M-V single points on 4 structures in the DFT code, with a search for lower electronic states (125 atoms): 172 s on one H200.", "r²SCAN+rVV10 force constants by finite differences in the DFT code, 5 runs (119 to 125 atoms): 704 to 1,032 s each on 16 vCPUs (AMD EPYC).", "r²SCAN+rVV10 force constants by finite differences in the DFT code, 4 runs (2 to 3 atoms): 25 to 39 s each on 8 vCPUs (AMD EPYC)."]}